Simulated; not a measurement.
{"formula": "CoMnO3", "space_group": "R-3", "property": "relaxed structure and formation energy", "method": {"name": "r²SCAN+U (U = 2.3 eV on Co and 1.7 eV on Mn)", "program": "dft", "known_error": "On oxides and halides with a U in our tests, it missed measured formation enthalpies by 0.03 eV per atom and volumes by 1% on average. Its competing phases and elements may have used one too. Put on one zero, their energies agreed within 0.13 meV per atom in nine of ten, but about one magnetic run in fifty ended in another state."}, "notes": ["A learned potential took the relaxation's first steps, and DFT finished it. No distortion of lower symmetry was looked for, except any that an order of spins or orbitals brings, so the crystal may be unstable against one.", "The hull is built from a list of measured and predicted phases of these elements, in the same method. Most of those were relaxed by a learned potential and then loosely by DFT, which in a few left the potential's cell as it was.", "The energies of the metals with a U, and of O₂, F₂ and Cl₂, each have a shift that is fitted to measured formation enthalpies.", "The formation energy is relative to Co's fitted energy, Mn's fitted energy and O₂'s fitted energy.", "In our tests on oxides, the gap in r²SCAN with a U missed measured ones by 0.5 eV on average, and was about as often too wide as too narrow.", "r²SCAN+U can choose the wrong magnetic order, or give one to a crystal that really has none."], "caution": "Some of these results are doubtful; see the notes after them.", "structure": {"cell": {"a": 4.942, "c": 13.746}, "sites": [["Co", "6c", 0, 0, 0.139], ["Mn", "6c", 0, 0, 0.3421], ["O", "18f", 0.0167, 0.3729, 0.9229]], "relaxed_in": "r²SCAN+U (U = 2.3 eV on Co and 1.7 eV on Mn)", "before_relaxation": {"source": "a calculated one from the Materials Project", "space_group": "R-3", "cell": {"a": 4.926, "c": 13.734}, "sites": [["Co", "6c", 0, 0, 0.1424], ["Mn", "6c", 0, 0, 0.3421], ["O", "18f", 0.0167, 0.3689, 0.9221]]}}, "values": {"formation_energy_eV_per_atom": -1.678, "energy_above_hull_meV_per_atom": 0, "band_gap_eV": 1.51, "gap_is_direct": false, "least_direct_gap_eV": 1.54, "density_g_per_cm3": 5.55, "volume_Å3_per_atom": 9.69, "magnetic_order": "ferrimagnetic", "kind_of_order_is_decided_in_this_method": true, "net_moment_μB_per_formula_unit": 0.0, "dimensions_of_bonding": 3, "is_polar": false, "nearest_neighbours_Å": {"Mn–O": 1.89, "Co–O": 1.99}, "neighbours": {"Co": "6 O (3 at 1.99 and 3 at 2.21 Å) [CoO₆ octahedron, uneven bonds, angles 73 to 103°]", "Mn": "6 O (3 at 1.89 and 3 at 1.92 Å) [MnO₆ octahedron, angles 83 to 97°]", "O": "2 Mn at 1.89 and 1.92 Å and 2 Co at 1.99 and 2.21 Å"}, "shortest_distances_of_other_pairs_Å": {"Co–Mn": 2.79, "Mn–Mn": 2.86, "Co–Co": 2.95}, "lowest_mixture_of_other_formulas": [{"formula": "Co2Mn3O8", "space_group": "Pmn2_1", "share_of_atoms": 0.65, "formation_energy_eV_per_atom": -1.723, "structure_is_from": "the Materials Project"}, {"formula": "Co3O4", "space_group": "Fd-3m", "share_of_atoms": 0.175, "formation_energy_eV_per_atom": -1.309, "structure_is_from": "the Materials Project"}, {"formula": "CoMn2O4", "space_group": "I4_1/amd", "share_of_atoms": 0.175, "formation_energy_eV_per_atom": -1.839, "structure_is_from": "the Materials Project"}], "energy_above_that_mixture_meV_per_atom": -7}, "measured": ["The measured magnetic order is ferrimagnetic (quoted by Mathieu et al., arXiv:1210.4368, 2012).", "The measured Curie temperature is 391 K (quoted by Koizumi et al., Physical Review B, 2019).", "The measured direction of the moments is in the basal plane, at 100 K, by torque magnetometry, on a film (Koizumi et al., Physical Review B, 2019).", "A real order can be non-collinear, or repeat over a longer distance than any of the few arrangements that are calculated.", "Measured: saturation moment per atom 0.14 μB (ilmenite, approximate, per formula unit).", "Measured: saturation moment per atom 0.144 μB (ilmenite, extrapolated to 0 K and infinite field)."], "notes_on_the_results": {"notes": ["Through its 6 O, Co shares a face with 1 Mn, edges with 3 Co, and corners with 9 Mn. Through its 6 O, Mn shares a face with 1 Co, edges with 3 Mn, and corners with 9 Co.", "Learned potentials relaxed some other structures of this formula and put them higher, and DFT didn't calculate them. The nearest is in space group P-1, and is estimated to lie about 85 meV per atom higher.", "The relaxed crystal is itself among the listed phases, one from the Materials Project, and the Materials Project or the COD lists a sample in its space group.", "Occupations of the d shells' natural orbitals, out of 1 for each spin, with U = 2.3 eV on Co and 1.7 eV on Mn: Co, majority 1.00, 0.99 × 4 and minority 0.97 × 2, 0.13 × 2, 0.05; Mn, majority 0.99 × 3, 0.48 × 2 and minority 0.33 × 2, 0.14 × 2, 0.12.", "The electrons with a U may settle in several states, and this is the lowest that a search found in this cell.", "The band gap is indirect, from a point near k = (0.56, −0.33, 0.56) to a point near k = (0.27, 0.38, 0.57). At their nearest, the two edges' k-points lie 0.23 Å⁻¹ apart. Both edges of the gap belong to the spin of the negative moments. The least direct gap within one spin lies at a point near k = (0.68, −0.37, 0.44). Here k is in the reciprocal axes of the conventional cell."]}, "run_times": {"relaxation_and_ground_state": ["r²SCAN+U single point, 20 runs: from 6 s (10 atoms, 98 k-points, light settings) to 22 s (10 atoms, 432 k-points, spin-polarised) on 4 vCPUs (AMD EPYC), summing to 3.3 min.", "r²SCAN+U single point, 8 runs (20 atoms, spin-polarised, light settings): from 6 s (64 k-points) to 10 s (54 k-points) on 16 vCPUs (AMD EPYC), summing to 64 s.", "r²SCAN+U search for the lowest filling of the orbitals, 2 runs (10 atoms, 3×3×3 k-mesh, spin-polarised, light settings): 6 to 29 s each on 4 vCPUs (AMD EPYC).", "r²SCAN+U relaxation, 2 runs (10 atoms, 98 k-points, spin-polarised): 6 s (6 steps) and 9 s (5 steps) on 16 vCPUs (AMD EPYC).", "r²SCAN+U single point with band energies, 3 runs (10 atoms, 432 k-points, spin-polarised): from 7 s (bands at 39 k-points) to 12 s (bands at 142 k-points) on 16 vCPUs (AMD EPYC), summing to 27 s.", "Together these used 44 vCPU-minutes."]}}